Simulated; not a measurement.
{"formula": "NbI5", "space_group": "P-1", "property": "Bader charges", "method": {"name": "r²SCAN+rVV10, with Bader's analysis of the density", "program": "our DFT code", "known_error": "In our tests on over 100 crystals, our DFT code's and VASP's mean charges of an element differed by 0.01 e in the median, and by about 0.3 e at most, in perchlorates, where our DFT code's match a calculation with all the electrons."}, "notes": ["Sites are numbered by element in the order of the structure's list, and are given only where an element's atoms differ by 0.05 e or more.", "A Bader charge is not an oxidation state: in a salt it's usually smaller, and in an alloy it also counts how the atoms share the space.", "Our own script averages the atoms' charges, and gives any maximum of the density on a bond between two like atoms of a non-metal or metalloid to those atoms.", "The values leave out spin–orbit coupling.", "The remaining notes are on the crystal's structure and ground state.", "With spin–orbit coupling a gap in r²SCAN+rVV10 is usually too narrow, so it needn't be nearer the real one than the gap without."], "caution": "The crystal's structure or ground state is in some doubt; see the notes after the results.", "structure": {"cell": {"a": 7.031, "b": 7.623, "c": 10.353, "alpha": 108.98, "beta": 90.95, "gamma": 116.28}, "sites": [["Nb", "2i", 0.1069, 0.2231, 0.2236], ["I", "2i", 0.0759, 0.8129, 0.558], ["I", "2i", 0.1272, 0.6113, 0.85], ["I", "2i", 0.2479, 0.1897, 0.9542], ["I", "2i", 0.3167, 0.0052, 0.2507], ["I", "2i", 0.4606, 0.592, 0.3369]], "relaxed_in": "r²SCAN+rVV10", "starting_structure": "a measured one from the Crystallography Open Database"}, "values": {"mean_charges_e": {"Nb": 1.75, "I": -0.35}, "charges_of_unlike_sites_e": {"I1": -0.31, "I2": -0.33, "I3": -0.43, "I4": -0.36, "I5": -0.31}, "mean_basin_volumes_Å3": {"Nb": 14.3, "I": 43.3}}, "ground_state": {"method": "r²SCAN+rVV10", "program": "our DFT code", "energy_above_hull_meV_per_atom": 0, "magnetic_order": "none"}, "notes_on_the_results": {"notes": ["The remaining notes are on the crystal's structure and ground state.", "In our tests on crystals of molecules, so narrow a gap in r²SCAN+rVV10 was typically 25 to 40% narrower than HSE06's."]}, "run_times": {"this_property": ["Our DFT code, r²SCAN+rVV10 single point with Bader charges (12 atoms, 90 k-points): 26 s on 16 vCPUs (AMD EPYC)."]}}